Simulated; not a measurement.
{"formula": "Tl2ZnMnF6", "space_group": "Fm-3m", "property": "magnetic ground state among collinear orders", "method": {"name": "r²SCAN+U (U = 1.7 eV on Mn)", "program": "dft", "known_error": "On oxides and halides with a U in our tests, it told rightly whether a magnet has a net moment or is an antiferromagnet in 158 of 184, missed measured ordered moments by 0.3 μB on average, and gave an order to 10 of 11 that really have none. Its competing phases and elements may have used any of our builds. Put on one zero, their energies agreed within 0.13 meV per atom in nine of ten, but about one magnetic run in fifty ended in another state."}, "notes": ["The moments are spins alone, and a site's is that within a sphere whose radius is about 0.4 of its atom's shortest bond.", "The values with spin–orbit coupling rest on a further run, with no atom moved and the spins started along c. All the others leave it out.", "In our tests on five chlorides and bromides, the gap in r²SCAN with a U was up to 1.5 eV too narrow. We have tested no fluoride, whose gap may be several eV too narrow.", "With spin–orbit coupling a gap in r²SCAN+U is usually too narrow, so it needn't be nearer the real one than the gap without."], "caution": "Some of these results are doubtful; see the notes after them.", "structure": {"cell": {"a": 8.362}, "sites": [["Tl", "8c", 0.25, 0.25, 0.25], ["Zn", "4a", 0, 0, 0], ["Mn", "4b", 0.5, 0.5, 0.5], ["F", "24e", 0.2451, 0, 0]], "relaxed_in": "r²SCAN+U (U = 1.7 eV on Mn)", "starting_structure": "a calculated one from the Alexandria database"}, "values": {"magnetic_order": "antiferromagnetic", "kind_of_order_is_decided_in_this_method": true, "net_moment_μB_per_formula_unit": 0.0, "site_moments_μB": {"Mn": [4.28, -4.28]}, "with_spin_orbit": {"sizes_of_spin_moments_μB": {"Mn": 4.28}}, "without_it_on_the_same_k_points": {"sizes_of_spin_moments_μB": {"Mn": 4.28}}, "list_of_orders": [{"order": "the ground state's order (spins opposed in 2/3 of the Mn–Mn pairs at 5.91 Å)", "energy_meV_per_magnetic_atom": -2.6}, {"order": "spins opposed in half of the Mn–Mn pairs at 5.91 Å", "energy_meV_per_magnetic_atom": -1.9}, {"order": "parallel spins", "energy_meV_per_magnetic_atom": 0}]}, "ground_state": {"method": "r²SCAN+U", "program": "dft", "energy_above_hull_meV_per_atom": 0}, "notes_on_the_results": {"notes": ["By their coarse meshes of k-points, the list's energies can be several meV off.", "Spins are opposed in 2/3 of the Mn–Mn pairs at 5.91 Å and in none at 8.36 Å. The spins form alternating (100) layers, 4.2 Å apart.", "This is the lowest state found from three collinear starts. The list's distances and energies, per Mn, are from rougher runs with fewer k-points, on the structure relaxed from parallel spins. With the full k-points, and relaxed only where that promised a gain, this state lies 2.6 meV per Mn below parallel spins. Relaxing this order promised next to no gain, so its structure is the one to which the parallel start relaxed."]}}